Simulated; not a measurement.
{"formula": "Mg2AuZn", "space_group": "Fm-3m", "property": "plasma frequency and Fermi velocity", "method": {"name": "r²SCAN", "program": "The DFT code and BoltzTraP2 26.3.1", "known_error": "In our tests on 28 metals, its plasma frequencies missed the measured ones by 13% in the median and were mostly too high, most of all in the magnets Fe and FeSn, at 1.7 and 2.6 times the measured."}, "notes": ["BoltzTraP2 interpolated the bands from 104 irreducible k-points. The sums over the Fermi surface are at 300 K, without spin–orbit coupling. The plasma frequency is Drude's, unscreened. All electrons are taken to have one mean free path λ, which isn't calculated. Correlations that make electrons heavier are left out."], "caution": "The crystal's structure or ground state is in some doubt; see the notes after the results.", "structure": {"cell": {"a": 6.515}, "sites": [["Mg", "8c", 0.25, 0.25, 0.25], ["Au", "4a", 0, 0, 0], ["Zn", "4b", 0.5, 0.5, 0.5]], "relaxed_in": "r²SCAN", "starting_structure": "a calculated one from the Alexandria database"}, "values": {"plasma_frequency_eV": 8.7, "rms_fermi_velocity_1e5_m_per_s": 13.5, "resistivity_times_mean_free_path_1e-16_ohm_m2": 8.96}, "ground_state": {"method": "r²SCAN", "program": "dft", "energy_above_hull_meV_per_atom": 46, "magnetic_order": "none"}, "notes_on_the_results": {"notes": ["On their own k-mesh, these sums have 0.27 states per eV and atom at the Fermi level.", "The remaining notes are on the crystal's structure and ground state.", "Another structure of this formula, one built by analogy with a form of Mg₂CuZn, in space group Cmcm, lies 41 meV per atom below the crystal."]}, "run_times": {"this_property": ["r²SCAN single point with band energies, 3 runs (4 atoms, 9×9×9 k-mesh): from 5 s (bands at 45 k-points) to 12 s (bands at 320 k-points) on 4 vCPUs (Intel Xeon), summing to 25 s.", "BoltzTraP2, band interpolation and Boltzmann transport, 2 runs (4 atoms, 4 bands): 8 s (45 irreducible k-points) and 10 s (104 irreducible k-points) on 4 vCPUs (Intel Xeon).", "Together these used 2.9 vCPU-minutes."]}}